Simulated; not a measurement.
{"property": "how strain changes a hop's barrier", "host": "zinc-blende GaAs", "formula": "GaAs", "defect": "an interstitial Ag", "symbol": "Ag_i", "method": "Plane-wave PAW DFT, in a supercell of 256 sites with one k-point away from Γ, Gaussian smearing of 0.01 eV and no symmetry, at 0 K and without vibrations, dispersion or spin–orbit coupling. The starts are the lowest form and the highest saddle of the lowest path for long-range travel that a search with elastic bands had found in r²SCAN, without strain and with an older build. r²SCAN relaxed the atoms to 0.005 eV/Å without strain, and to 0.01 at each strain of the series. The saddle, to twice those forces, came from a minimum-mode search that tested its curvature and order once but not its ends, and was mostly followed by relaxations across that mode and our own Newton steps along it. HSE06 and PBEsol each moved the atoms again, without strain. Each method has its own lattice and elastic constants, and its cutoff's middle is 450 eV in r²SCAN, 390 eV in HSE06 and 390 eV in PBEsol. Each relaxed cell was searched for lower electronic states. A strained one starts from the unstrained structure and magnetic order, so another form may come lower under strain. Dipoles come from the stress less the perfect supercell's, averaged over the defect's own symmetry. Charged formation energies have Kumagai and Oba's correction, with r²SCAN's static permittivity and its slope in the strain. Their dipoles take the band edge's own slope, in place of the program's estimated offset. A barrier is a plain difference of energies.", "known_error": "This kind missed its check against measurements. The main methods missed five measured migration volumes, all small, by 93% of their mean size on average. Only one was in a host with a gap, germanium, where r²SCAN has the right sign but over twice the size. No saddle's anisotropy was checked. A migration volume can depend on the supercell's size, mostly in oxides and Ge. In r²SCAN a larger supercell changed 13 of 77 migration volumes by over 10% and 0.5 Å³, with a median of 19% among those. Ten of them were among the 32 in oxides, and two among the five in Ge.", "definitions": "Strain and stress are positive in tension. The conventional cell's a lies along x and its b in the plane of x and y, and tensors are listed as xx, yy, zz, yz, xz and xy. The elastic dipole is minus the formation energy's slope in the strain, with the atoms' chemical potentials fixed. The relaxation volume is that energy's slope in the pressure, where 1 Å³ is 6.24 meV/GPa. It's the crystal's change of volume at a fixed number of sites. An atom's listed neighbours are only its nearest, and may leave out bonds that are over about a tenth longer. A charged defect's values depend on where its electrons go, and have the Fermi level tied to the valence band's top unless they name the conduction band. Where a strain splits either edge, dipoles and slopes take its mean. The barrier is the saddle's energy over the lowest form's, which needn't lie beside it, and leaves out the defect's formation. The migration dipole is the saddle's less the mean over the lowest form's orientations, and a positive migration volume means that pressure raises the barrier. Under biaxial strain the crystal is a film on the named plane with a free face, and under uniaxial stress a bar along the named direction with free sides, both by linear elasticity. Slopes are for the printed orientation under each equivalent plane or direction. The series takes at each sign the one that lowers the energy most, as if the defect could turn, and does so for the form and the saddle separately, so it gives the easiest copy of this hop, which needn't be enough for long-range travel. The barrier's slopes hold only while a strain splits the lowest form's orientations by less than kT.", "notes": ["Another form lay within 0.15 eV of the lowest, and could fall below it under strain.", "This charge needn't be the stable one at a given Fermi level."], "host_crystal": {"space_group": "F-43m", "a_b_c_Å": {"r²SCAN": [5.668, 5.668, 5.668], "HSE06": [5.684, 5.684, 5.684], "PBEsol": [5.659, 5.659, 5.659]}, "volume_per_atom_Å3": {"r²SCAN": 22.76, "HSE06": 22.95, "PBEsol": 22.66}, "bulk_modulus_GPa": {"r²SCAN": 72, "HSE06": 72, "PBEsol": 69}, "elastic_constants_in_r²SCAN_GPa": {"C11": 117, "C12": 50, "C44": 60}, "band_gap_eV": {"r²SCAN": 0.96, "HSE06": 1.28, "PBEsol": 0.43}, "gap_under_pressure_meV_per_GPa": {"r²SCAN": 110.7, "HSE06": 117.0, "PBEsol": 107.0}}, "lowest_form": {"charge": 1, "net_spin_μB": 0, "structure_in_r²SCAN": {"point_group_within_0.04_Å": "-43m", "in_words": "One Ag lies between the sites, with 4 Ga at 2.61 Å and 6 As at 2.88 Å.", "nearest_atoms_Å": ["Ag 0.00 0.00 0.00", "Ga 1.51 -1.51 1.51", "Ga -1.51 1.51 1.51", "Ga -1.51 -1.51 -1.51", "Ga 1.51 1.51 -1.51", "As -2.88 0.00 0.00", "As 0.00 -2.88 0.00", "As 2.88 0.00 0.00", "As 0.00 2.88 0.00", "As 0.00 0.00 2.88", "As 0.00 0.00 -2.88"]}, "Bader_charges_and_volumes_in_r²SCAN": "Ag +0.19 e and 17.1 Å³; the perfect host's As -0.77 e and 28.9 Å³; the perfect host's Ga +0.77 e and 16.6 Å³", "elastic_dipole_eV": {"r²SCAN": [8.3, 8.3, 8.3, 0.0, 0.0, 0.0], "HSE06": [8.0, 8.0, 8.0, 0.0, 0.0, 0.0], "PBEsol": [7.5, 7.5, 7.5, 0.0, 0.0, 0.0]}, "relaxation_volume_Å3": {"r²SCAN": 18.3, "HSE06": 17.7, "PBEsol": 17.5}, "relaxation_volume_with_the_Fermi_level_at_the_conduction_band_Å3": {"r²SCAN": 36.0, "HSE06": 36.5, "PBEsol": 34.6}}, "saddle": {"charge": 1, "net_spin_μB": 0, "structure_in_r²SCAN": {"point_group_within_0.04_Å": "3m", "in_words": "One Ag lies between the sites, with 3 As at 2.53 Å and 3 Ga at 2.57 Å.", "nearest_atoms_Å": ["Ag 0.00 0.00 0.00", "As 0.86 -0.86 -2.22", "As -2.22 -0.86 0.86", "As 0.86 2.22 0.86", "Ga -0.70 -2.37 -0.70", "Ga 2.37 0.70 -0.70", "Ga -0.70 0.70 2.37"]}, "Bader_charges_and_volumes_in_r²SCAN": "Ag +0.06 e and 18.5 Å³", "elastic_dipole_eV": {"r²SCAN": [10.0, 10.0, 10.0, 1.4, -1.4, 1.4], "HSE06": [9.8, 9.8, 9.8, 1.4, -1.4, 1.4], "PBEsol": [9.3, 9.3, 9.3, 1.2, -1.2, 1.2]}, "relaxation_volume_Å3": {"r²SCAN": 22.1, "HSE06": 21.8, "PBEsol": 21.4}, "relaxation_volume_with_the_Fermi_level_at_the_conduction_band_Å3": {"r²SCAN": 39.8, "HSE06": 40.6, "PBEsol": 38.5}}, "hop": {"largest_moves_between_its_ends": "Ag by (-1.4, 1.4, -1.4) Å", "barrier_eV": {"r²SCAN": 0.27, "HSE06": 0.31, "PBEsol": 0.28}, "migration_dipole_eV": {"r²SCAN": [1.7, 1.7, 1.7, 1.4, -1.4, 1.4], "HSE06": [1.8, 1.8, 1.8, 1.4, -1.4, 1.4], "PBEsol": [1.7, 1.7, 1.7, 1.2, -1.2, 1.2]}, "migration_volume_Å3": {"r²SCAN": 3.8, "HSE06": 4.1, "PBEsol": 4.0}, "slopes_of_the_barrier": {"meV_per_%_of_biaxial_strain": {"(0 0 1), (0 1 0), (1 0 0)": {"r²SCAN": -20, "HSE06": -21, "PBEsol": -19}}, "meV_per_%_of_strain_under_uniaxial_stress": {"[1 1 0], [1 0 -1], [0 1 1]": {"r²SCAN": -24, "HSE06": -24, "PBEsol": -21}, "[1 -1 0], [0 1 -1], [1 0 1]": {"r²SCAN": 4, "HSE06": 4, "PBEsol": 3}}}, "classical_rates_with_an_assumed_prefactor_of_1e13_per_s": {"at_400_°C": {"log10_of_hops_per_s": {"r²SCAN": 11.0, "HSE06": 10.7, "PBEsol": 10.9}, "factor_at_1_GPa_of_pressure": {"r²SCAN": 0.66, "HSE06": 0.65, "PBEsol": 0.65}, "range_of_the_methods_in_decades": 0.3}}}, "agreement_of_the_methods": "Each of the defect's volumes and slopes has 3 methods. Of the 7 that aren't close to zero, they agree on every sign, and their range is a median 5% of the largest size.", "series_in_r²SCAN": {"hydrostatic_pressure": {"volume_change_%": [-1.5, 0.0, 1.5], "pressure_GPa": [1.13, 0.0, -1.05], "lowest_form": {"mean_distance_from_Ag_to_its_4_nearest_Ga_Å": [2.604, 2.614, 2.624]}, "saddle": {"mean_distance_from_Ag_to_its_3_nearest_As_Å": [2.517, 2.526, 2.534]}, "barrier_eV": [0.296, 0.269, 0.244]}, "biaxial_strain_on_(0 0 1)_unless_another_is_named": {"strain_%": [-2.0, -1.0, 0.0, 1.0, 2.0], "stress_GPa": [-2.68, -1.29, 0.0, 1.2, 2.31], "volume_change_per_unit_strain": 1.15, "lowest_form": {"mean_distance_from_Ag_to_its_4_nearest_Ga_Å": [2.6, 2.607, 2.614, 2.622, 2.63]}, "saddle": {"mean_distance_from_Ag_to_its_3_nearest_As_Å": [2.513, 2.519, 2.526, 2.532, 2.539]}, "barrier_eV": [0.315, 0.291, 0.269, 0.251, 0.237]}, "uniaxial_stress_along_[1 1 0]_unless_another_is_named": {"strain_%": [-1.0, 0.0, 1.0], "stress_GPa": [-1.26, 0.0, 1.19], "volume_change_per_unit_strain": 0.56, "lowest_form": {"mean_distance_from_Ag_to_its_4_nearest_Ga_Å": [2.611, 2.614, 2.618]}, "saddle": {"direction": ["[1 -1 0]", null, "[1 1 0]"], "mean_distance_from_Ag_to_its_3_nearest_As_Å": [2.525, 2.526, 2.531]}, "barrier_eV": [0.265, 0.269, 0.247]}}, "run_times": ["r²SCAN relaxation and search for lower states of the perfect supercell, in the DFT code (256 atoms): 281 s on 32 vCPUs (AMD EPYC).", "r²SCAN relaxation and search for lower states, in the DFT code (257 atoms): 827 s on 32 vCPUs (AMD EPYC 9755).", "r²SCAN relaxations and searches for lower states under strain of the perfect supercell, in the DFT code, 4 runs (256 atoms): 476 to 838 s each on 32 vCPUs (AMD EPYC).", "r²SCAN relaxations and searches for lower states under strain, in the DFT code (257 atoms): 3,919 s on 32 vCPUs (AMD EPYC).", "r²SCAN saddle search and search for lower states, in the DFT code (257 atoms): 2,348 s on 32 vCPUs (AMD EPYC 9755).", "r²SCAN saddle searches and searches for lower states under strain, in the DFT code (257 atoms): 3,657 s on 32 vCPUs (AMD EPYC).", "HSE06 relaxation and search for lower states of the perfect supercell, in the DFT code (256 atoms): 90 s on one H200.", "HSE06 relaxation and search for lower states, in the DFT code (257 atoms): 100 s on one H100.", "HSE06 saddle search and search for lower states, in the DFT code (257 atoms): 114 s on one H100.", "PBEsol relaxation and search for lower states of the perfect supercell, in the DFT code (256 atoms): 171 s on 32 vCPUs (AMD EPYC).", "PBEsol relaxation and search for lower states, in the DFT code (257 atoms): 380 s on 32 vCPUs (AMD EPYC 9755).", "PBEsol saddle search and search for lower states, in the DFT code (257 atoms): 464 s on 32 vCPUs (AMD EPYC 9755)."]}